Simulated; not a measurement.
{"formula": "Ba2CuZnO2Se2", "space_group": "P3m1", "property": "Bader charges", "method": {"name": "r²SCAN, with Bader's analysis of the density", "program": "our DFT code", "known_error": "In our tests on over 100 crystals, our DFT code's and VASP's mean charges of an element differed by 0.01 e in the median, and by about 0.3 e at most, in perchlorates, where our DFT code's match a calculation with all the electrons."}, "notes": ["Sites are numbered by element in the order of the structure's list, and are given only where an element's atoms differ by 0.05 e or more.", "A Bader charge is not an oxidation state: in a salt it's usually smaller, and in an alloy it also counts how the atoms share the space.", "Our own script averages the atoms' charges, and gives any maximum of the density on a bond between two like atoms of a non-metal or metalloid to those atoms.", "Electrons between the atoms, as in an electride, count as an atom's unless the density has a maximum there.", "The remaining notes are on the crystal's structure and ground state.", "r²SCAN binds monovalent Cu in oxides too weakly against divalent Cu and the metal, by about 0.1 eV for each Cu atom in our test against measurement. So it makes Cu₂O unstable against CuO and Cu, though the real one is stable.", "r²SCAN can give a metal moments that are too large, or that the real one lacks, and can choose the wrong order."], "caution": "The crystal's structure or ground state is in some doubt; see the notes after the results.", "values": {"mean_charges_e": {"Ba": 1.5, "Cu": 0.66, "Zn": 0.93, "O": -1.33, "Se": -0.97}, "charges_of_unlike_sites_e": {"O1": -1.29, "O2": -1.38, "Se1": -0.88, "Se2": -1.06}, "mean_basin_volumes_Å3": {"Ba": 26.1, "Cu": 14.9, "Zn": 14.5, "O": 16.9, "Se": 32.7}}, "structure": {"cell": {"a": 4.144, "c": 12.149}, "sites": [["Ba", "1a", 0, 0, 0], ["Ba", "1b", "1/3", "2/3", 0.4928], ["Cu", "1c", "2/3", "1/3", 0.2219], ["Zn", "1c", "2/3", "1/3", 0.7163], ["O", "1c", "2/3", "1/3", 0.0667], ["O", "1c", "2/3", "1/3", 0.5608], ["Se", "1a", 0, 0, 0.2803], ["Se", "1b", "1/3", "2/3", 0.788]], "relaxed_in": "r²SCAN", "starting_structure": "a calculated one from the Open Quantum Materials Database"}, "ground_state": {"method": "r²SCAN", "program": "our DFT code", "energy_above_hull_meV_per_atom": 95, "magnetic_order": "ferromagnetic", "kind_of_order_is_decided_in_this_method": false}, "notes_on_the_results": {"notes": ["The remaining notes are on the crystal's structure and ground state.", "The magnetic order is undecided, since the lowest states are too close to rank with confidence."]}, "run_times": {"this_property": ["Our DFT code, r²SCAN single point with Bader charges (8 atoms, 576 k-points, spin-polarised): 41 s on 16 vCPUs (AMD EPYC)."]}}